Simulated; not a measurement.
{"step": "Al(C2H5)3* + CuI* → Al(C2H5)3I* + Cu*", "face": "θ-CuAl₂(101)", "about": "Part of a network of reactions for the thermal atomic layer deposition of CuAl2 on itself. The slab was cut from the crystal at rev-vdW-DF2's lattice (a = 6.044, c = 4.870 Å), and is 6.3 Å thick, with its lowest 42% of atoms held and Al and Cu outermost. In rev-vdW-DF2 its surface energy is 20% above that of the lowest face that was tried, (001), at chemical potentials midway between those of the film's equilibria with its two neighbouring solids. In rev-vdW-DF2's tests of this slab with Cl, CO and an adatom, a finer k-mesh than the energies' moved an energy of adsorption by up to 0.03 eV (2.5%), a wider cell (where the site was the same) by 0.01 eV (1.1%), and more held layers by 0.11 eV (10.4%), where the percentages are of those energies' mean size. By rev-vdW-DF2's static energies this ending would take up more Al even at the film's Al-poor limit, so a lone fragment here binds to a face that would probably be partly covered. The film is taken to be this form of the crystal, though it may grow in another, or be amorphous.", "method": "Plane-wave PAW DFT in our DFT code. rev-vdW-DF2 made the structures and vibrations, from starts that learned potentials proposed, and r²SCAN+rVV10, optB88-vdW and RPBE are single points on those structures. optB88-vdW is close kin to rev-vdW-DF2, so their agreement shows little, and RPBE has no dispersion, so it binds large fragments too weakly. A star marks what is adsorbed. Each fragment is alone in its cell on a clean face, where a film that grows is crowded and rough. Energies are electronic, with no zero-point energy unless they say so. The slab is Al48Cu24, with its lowest 30 atoms held, in a cell of 1.41 nm² by 27.5 Å, with a dipole correction. Its k-mesh is 2×2 shifted for structures and 3×3 shifted for energies, which are extrapolated from a Gaussian smearing of 0.2 eV. Each energy had a search for lower electronic states. rev-vdW-DF2's also tested for a magnet, and the other methods have spin only where it found one. Wavenumbers are with the slab held still, so by the reduced mass the stretch of a bond to one of its atoms is too low, by up to about half where that atom is much the lighter. Reactants and products are each at their lowest found, and apart, from runs that aren't among those timed here. For a metal complex that any cycle doses, a whole silane, H2, O2, O3 and N2O, that is only among the forms in which it lands from the gas. Atoms count as bonded within 1.22 times the sum of their covalent radii plus 0.1 Å, and hollows of different stacking aren't told apart.", "search": "The learned potential PET-MAD began 36 scans and 80 guesses with the bonds half made, and refined the lowest. Another learned potential climbed from 32 copies of the lowest tops. DFT tried 3 of the lowest paths, and a lower one may exist. Moves between sites and conformers are taken to be faster than the step. One calculator jumped between all these structures, which is the likely cause of any warning on its trajectory's energy.", "known_errors": ["Against 15 barriers of small molecules on Ru, Rh, Ir and NiAl, derived from measurements (three are those of functionals that match molecular beams, one of them RPBE), the mean absolute error was 0.41 eV (46% of the mean size) in rev-vdW-DF2, 0.50 (55%) in r²SCAN+rVV10, 0.35 (39%) in optB88-vdW and 0.16 (18%) in RPBE. On average rev-vdW-DF2 put the 7 from the gas 0.56 eV (77%) too low, the 5 splittings on the surface 0.29 eV (31%) too low and the 3 recombinations 0.28 eV (22%) too high. In rev-vdW-DF2, 29 differences between them of over 0.2 eV (0.87 on average) were 58% off, and 86% had the right sign. So rev-vdW-DF2 missed our pass mark (0.2 eV and 25%, with differences under 50% off and 85% right in sign). RPBE met it. Trends between faces are barely tested. No measured case had a halogen, a precursor or a large ligand, or was on Mo or a silicide.", "In all 26 whole reactions that were checked against tabulated enthalpies (of metal halides, carbonyls and RuO₄), all four methods put the way from the gaseous precursor to the film too far uphill, by a mean 1.6 to 1.9 eV a molecule (47% to 57% of the mean size). Their spread doesn't show this error, and how it's shared among the steps is unknown.", "A random 162 steps were searched again on PET-MAD alone, about three times as hard and from another seed. In rev-vdW-DF2 its top was over 0.1 eV lower (about 14% of a typical barrier) in 24, and that much higher in 11. Only 10 of the lower ones were converged saddles that lead to the products, and those were at most 0.5 eV lower.", "As a test of the program alone, VASP made r²SCAN+rVV10 single points on the same structures for 1099 steps of smaller fragments without spin. Its barriers differed from our DFT code's by a mean 0.004 eV (0.6% of their mean size), and by at most 0.03."], "outcome": "On the lowest proposed path DFT couldn't converge this step's saddle, so the barrier is only an estimate, which may be too high or too low. The top is no stationary point: DFT relaxed it with its reacting coordinates held where PET-MAD's path was highest, and with springs on any other bond within the adsorbate that was about to part. Its distances from the slab were held too, as a first relaxation slid away from that point or was otherwise unsound. ", "reaction_energy_eV": {"rev-vdW-DF2": 0.31, "r²SCAN+rVV10": 0.49, "optB88-vdW": 0.23, "RPBE": 0.06, "range": "0.43 eV, 158% of their mean size (0.26 eV without RPBE)", "signs": "agree"}, "in_rev-vdW-DF2": {"apart": {"Al(C2H5)3*": "Al to 1 Al and 1 Cu; C to 1 Al", "CuI*": "Cu to 5 Al and 1 Cu; I to 1 Al", "Al(C2H5)3I*": "I to 1 Al and 1 Cu", "Cu*": "Cu to 5 Al and 1 Cu"}, "at_the_top": {"bonds_to_the_slab_Å": {"Cu23–Al(s)": [2.31, 2.52, 2.57, 2.57, 2.59], "Cu23–Cu(s)": [2.53], "I24–Al(s)": [2.71], "I24–Cu(s)": [2.72]}, "own_bonds_Å": {"Al1–C2": 2.02, "C2–C5": 1.53, "Al1–C9": 2.04, "C9–C12": 1.53, "Al1–C16": 2.03, "C16–C19": 1.54, "Al1–I24": 3.2}, "bader_charge_e": -1.92, "bader_charges_e": {"Al1": 2.12, "C2": -0.65, "C5": 0.03, "C9": -0.63, "C12": 0.04, "C16": -0.64, "C19": 0.03, "Cu23": -1.22, "I24": -0.55}, "work_function_eV": {"clean": 4.6, "with_it": 4.65}, "d_band_centre_of_the_bonded_atoms_when_clean_eV": -3.3, "largest_move_of_a_slab_atom_Å": 0.25, "wavenumbers_cm-1": "47i 19 30 46 57 61 78 89 101 108 111 120 129 132 139 157 183 184 191 213 231 262 287 338 428 452 480 525 578 581 873 880 904 932 944 946 981 993 1008 1149 1151 1156 1206 1210 1221 1349 1355 1358 1367 1369 1374 1409 1428 1436 1439 1445 1452 2819 2863 2866 2874 2894 2905 2911 2922 2923 2944 2947 2957 2993 3002 3009"}}, "run_times": ["a search for a fragment's poses with the learned potential PET-MAD (94 atoms): 1,495 s on 16 vCPUs (AMD EPYC).", "a search for a step's saddles with the learned potential PET-MAD (96 atoms): 3,111 s on 16 vCPUs (AMD EPYC).", "rev-vdW-DF2 search for a saddle and its ends in our DFT code, with the learned potential PET-MAD choosing the steps (96 atoms): 3,551 s on 16 vCPUs (AMD EPYC).", "rev-vdW-DF2 relaxation of a slab in our DFT code (72 atoms): 53 s on 16 vCPUs (Intel Xeon).", "rev-vdW-DF2 single point on a slab in our DFT code, with a search for lower electronic states, 3 runs (72 to 96 atoms): 17 to 289 s each on 16 vCPUs (AMD EPYC).", "r²SCAN+rVV10 single point on a slab in our DFT code, with a search for lower electronic states, 2 runs (72 to 96 atoms): 266 to 495 s each on 16 vCPUs (Intel Xeon).", "optB88-vdW single point on a slab in our DFT code, with a search for lower electronic states, 2 runs (72 to 96 atoms): 40 to 162 s each on 16 vCPUs (AMD EPYC, Intel Xeon).", "RPBE single point on a slab in our DFT code, with a search for lower electronic states, 2 runs (72 to 96 atoms): 37 to 49 s each on 16 vCPUs (AMD EPYC).", "searches for saddles and their ends with a learned potential, and not DFT (96 atoms): 15 s on one shared H100.", "rev-vdW-DF2 relaxation of a held top in our DFT code, with the learned potential PET-MAD choosing the steps (96 atoms): 282 s on 16 vCPUs (Intel Xeon).", "rev-vdW-DF2 force constants of an adsorbate by finite differences in our DFT code, 4 runs (96 atoms): 556 to 1,737 s each on 16 vCPUs (AMD EPYC, Intel Xeon)."]}